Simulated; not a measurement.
{"formula": "Bi", "space_group": "R-3m", "property": "dilute substitutional solute", "of": {"solute": "Ru"}, "method": {"name": "r²SCAN+rVV10 supercell, relaxed in a fixed cell and corrected for its strain", "program": "dft", "known_error": "In pure non-magnetic metals, plain r²SCAN missed 22 measured heats of solution by 0.13 eV on average and up to 0.5, 32 changes of volume by 0.6 Å³ and up to 3.8, with transition metals' the worst, and 18 bindings with a vacancy by 0.07 eV and up to 0.2, and all three heats at saturation were 0.3 to 0.7 eV too high."}, "notes": ["One atom of Ru took the place of one of Bi in a supercell of 50 atoms that repeats every 12.0 Å, and the atoms were relaxed in the fixed cell.", "No site between the atoms was calculated. Each relaxation kept its starting symmetry, so a lower form with less would have been missed. Zero-point motion and the entropy of vibrations are left out.", "The values leave out spin–orbit coupling."], "values": {"replaces": "Bi", "heat_of_solution_from_its_element_eV": 2.23, "heat_of_solution_at_saturation_eV": 2.23, "change_of_volume_Å3_per_solute_atom": -32.1}, "structure": {"cell": {"a": 4.52, "c": 12.042}, "sites": [["Bi", "6c", 0, 0, 0.2336]], "relaxed_in": "r²SCAN+rVV10", "starting_structure": "a measured one from the Crystallography Open Database"}, "ground_state": {"method": "r²SCAN+rVV10", "program": "dft", "energy_above_hull_meV_per_atom": 0, "magnetic_order": "none"}, "notes_on_the_results": {"notes": ["Its heat of solution is 2.23 eV, counted from hcp Ru (space group P6_3/mmc). None of the compounds of Ru that were calculated would form first, so the heat at saturation is the same. The higher that is, the less dissolves.", "Relaxing moves the nearest atoms: 6 Bi by 0.35 to 0.56 Å inwards. By the cell's stress and the host's bulk modulus, each atom of Ru would shrink the crystal by 32.1 Å³, or 90% of a mean atom's volume. For the fixed cell's strain, 0.06 eV has been taken off its energy there. For so large a misfit, larger cells changed the heats by up to 0.2 eV in our tests. The Ru has next to no moment."]}, "run_times": {"this_property": ["Choice of a supercell: 4 s on 16 vCPUs (AMD EPYC).", "r²SCAN+rVV10 single point, 3 runs (2 atoms, 3,125 k-points): 7 to 12 s each on 4 vCPUs (AMD EPYC), summing to 29 s.", "r²SCAN+rVV10 single point, 2 runs (50 atoms): 1.9 min (5×5×5 k-mesh) and 2.0 min (3×3×3 k-mesh, spin-polarised) on 16 vCPUs (AMD EPYC).", "r²SCAN+rVV10 relaxation in a fixed cell, 2 runs (50 atoms, 3×3×3 k-mesh): 73 s (7 steps) and 1.8 min (5 steps) on 16 vCPUs (AMD EPYC).", "Together these used 1.9 vCPU-hours.", "Its runs, timed or not, include those on the perfect crystal, but not any shared ones behind its elements' energies and its competing phases."]}}